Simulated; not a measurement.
{"formula": "InTaTeO5(TeO3)", "space_group": "Pca2_1", "property": "relaxed structure and formation energy", "method": {"name": "r²SCAN", "program": "our DFT code", "known_error": "On oxides and halides in our tests, it missed measured formation enthalpies by 0.07 eV per atom and volumes by 1% on average. Its competing phases and elements may have used any of our builds. Put on one zero, their energies agreed within 0.13 meV per atom in nine of ten, but about one magnetic run in fifty ended in another state."}, "notes": ["A learned potential took the relaxation's first steps, and DFT finished it. No distortion of lower symmetry was looked for, except any that an order of spins or orbitals brings, so the crystal may be unstable against one.", "The values with spin–orbit coupling rest on a further run, with no atom moved. All the others leave it out. In our tests on six compounds, our DFT code and VASP differed by 0.01 eV per atom on average in the coupling's effect on the formation energy.", "The hull is built from a list of measured and predicted phases of these elements, in the same method. Most of those were relaxed by a learned potential and then loosely by DFT, which in a few left the potential's cell as it was.", "In our tests the cohesive energies of 22 transition metals missed by 0.4 eV per atom on average, and a compound carries its elements' errors in proportion.", "A label such as Te1 counts that element's sites, in the structure's order.", "Our list of phases has no other structure of this formula, so none was compared.", "The gap in r²SCAN is typically 20 to 30% too narrow, by our tests."], "structure": {"cell": {"a": 7.605, "b": 10.909, "c": 7.695}, "sites": [["In", "4a", 0.0045, 0.0124, 0], ["Ta", "4a", 0.019, 0.5029, 0.4987], ["Te", "4a", 0.208, 0.7479, 0.1475], ["Te", "4a", 0.2353, 0.2157, 0.2422], ["O", "4a", 0.0175, 0.536, 0.2571], ["O", "4a", 0.0512, 0.1258, 0.7005], ["O", "4a", 0.0627, 0.0905, 0.2709], ["O", "4a", 0.0646, 0.6769, 0.9736], ["O", "4a", 0.0812, 0.673, 0.5634], ["O", "4a", 0.1882, 0.162, 0.989], ["O", "4a", 0.2427, 0.4517, 0.0077], ["O", "4a", 0.2487, 0.8962, 0.5171]], "relaxed_in": "r²SCAN", "before_relaxation": {"source": "a guess, made by putting other elements into another crystal's structure, and relaxing or resizing it with learned potentials", "space_group": "Pca2_1", "cell": {"a": 7.601, "b": 10.894, "c": 7.721}, "sites": [["In", "4a", 0.0059, 0.0115, 0], ["Ta", "4a", 0.0181, 0.5027, 0.4971], ["Te", "4a", 0.21, 0.748, 0.1486], ["Te", "4a", 0.2362, 0.2163, 0.2428], ["O", "4a", 0.0174, 0.5347, 0.2566], ["O", "4a", 0.0486, 0.126, 0.7024], ["O", "4a", 0.0624, 0.0901, 0.2699], ["O", "4a", 0.0642, 0.6768, 0.975], ["O", "4a", 0.0797, 0.6733, 0.5602], ["O", "4a", 0.1904, 0.1614, 0.9891], ["O", "4a", 0.2427, 0.4512, 0.0074], ["O", "4a", 0.2476, 0.8974, 0.5181]]}}, "values": {"formation_energy_eV_per_atom": -1.85, "energy_above_hull_meV_per_atom": 2, "cohesive_energy_eV_per_atom": 4.99, "band_gap_eV": 2.92, "gap_is_direct": true, "least_direct_gap_eV": 2.92, "density_g_per_cm3": 7.06, "volume_Å3_per_atom": 13.3, "magnetic_order": "none", "formation_energy_with_spin_orbit_eV_per_atom": -1.839, "band_gap_with_spin_orbit_eV": 2.88, "least_direct_gap_with_spin_orbit_eV": 2.88, "dimensions_of_bonding": 3, "is_polar": true, "nearest_neighbours_Å": {"Ta–O": 1.89, "Te–O": 1.89, "In–O": 2.15}, "neighbours": {"In": "7 O (6 at 2.15 to 2.30 and 1 at 2.64 Å) [1 more O at 3.07 Å]", "Ta": "6 O at 1.89 to 2.07 Å [TaO₆ octahedron, angles 82 to 96°]", "Te1": "4 O (3 at 1.89 to 1.93 and 1 at 2.44 Å) [TeO₃ trigonal pyramid]", "Te2": "4 O (1 at 1.91, 1 at 1.92 and 2 at 2.07 Å)", "O1 and O7": "2 Ta at 1.89 to 2.05 Å (149 to 156° apart)", "O2": "2 Te at 1.92 and 2.44 Å and 2 In at 2.20 and 2.64 Å", "O3 and O8": "1 Te at 1.91 to 1.93 Å and 2 In at 2.15 to 2.30 Å", "O4 and O5": "1 Te at 1.89 to 1.91 Å and 1 Ta at 1.98 to 2.07 Å (Te–O–Ta 120 to 133°)", "O6": "2 Te at 2.07 Å and 1 In at 2.15 Å"}, "shortest_distances_of_other_pairs_Å": {"Ta–Ta": 3.8, "In–In": 3.81}, "lowest_mixture_of_other_formulas": [{"formula": "In2(TeO3)3", "space_group": "Pnma", "share_of_atoms": 0.467, "formation_energy_eV_per_atom": -1.386, "structure_is_from": "the Materials Project"}, {"formula": "Ta2O3(TeO3)2", "space_group": "P2_1/c", "share_of_atoms": 0.433, "formation_energy_eV_per_atom": -2.175, "structure_is_from": "the Materials Project"}, {"formula": "InTaO4", "space_group": "P2/c", "share_of_atoms": 0.1, "formation_energy_eV_per_atom": -2.632, "structure_is_from": "the Materials Project"}], "energy_above_that_mixture_meV_per_atom": 2}, "notes_on_the_results": {"notes": ["Through its 7 O, In shares edges with 2 In and 3 Te, and corners with 2 In and 4 Te. Through its 6 O, Ta shares corners with 4 Ta (Ta–O–Ta 149 to 156°) and 2 Te. Through its 4 O, Te1 shares an edge with 1 In, and corners with 2 In, 2 Ta and 1 Te (Te–O–Te 115°). Through its 4 O, Te2 shares edges with 2 In, and corners with 2 In and 3 Te (Te–O–Te 115 to 137°).", "The formation energy is relative to tetragonal In, bcc Ta, trigonal Te and O₂ molecules.", "The relaxed crystal is itself among the listed phases, one built by analogy with a form of InNbTe₂O₈.", "No moments survive from a start with parallel spins.", "The band gap is direct, at Γ."]}, "run_times": {"relaxation_and_ground_state": ["The learned potential PET-MAD, first guess at the structure, which DFT may not use (48 atoms): 17 s on 4 vCPUs (Intel Xeon).", "Our DFT code, r²SCAN single point, 2 runs (48 atoms): 20 s (72 k-points) and 27 s (3×3×3 k-mesh, spin-polarised) on 16 vCPUs (AMD EPYC).", "Our DFT code, r²SCAN single point (48 atoms, 18 k-points): 48 s on 4 vCPUs (Intel Xeon).", "Our DFT code, r²SCAN relaxation (48 atoms, 3×3×3 k-mesh, 9 steps): 34 s on 16 vCPUs (AMD EPYC).", "Our DFT code, r²SCAN single point with band energies, 2 runs (48 atoms, 3×3×3 k-mesh): 14 s (bands at 4 k-points) and 47 s (bands at 54 k-points) on 16 vCPUs (AMD EPYC).", "Our DFT code, r²SCAN+SOC single point with band energies (48 atoms, 18 k-points, bands at 11 k-points): 72 s on 16 vCPUs (AMD EPYC).", "Together these used 61 vCPU-minutes."]}}